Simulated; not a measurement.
{"formula": "Co2NiSi2", "space_group": "Pmma", "property": "magnetocrystalline anisotropy and orbital moments", "method": {"name": "r²SCAN with spin–orbit coupling, in the projected form, by second variation, summed by tetrahedra, without the spins' canting", "program": "dft", "known_error": "On 20 ferromagnetic metals in our tests, given their measured structures and orders, it had the measured easy direction for 16 and the anisotropy constant within a factor of two for 10, but another order can reverse its sign. r²SCAN has no unique form for spins that can tilt. On 60 random magnets with small cells, in the DFT code but with smearing, older PAW data and coarser k-meshes, the spin–orbit part in its multicollinear form, which we trust less, differed from the projected form's by a median of 21%, and had the other sign for 6."}, "notes": ["The anisotropy is for 0 K, and includes the dipolar energy. We haven't tested the orbital moments against measurements.", "An element's sites are numbered as they come in the structure.", "The remaining notes are on the crystal's structure and ground state.", "r²SCAN puts the magnetic metals Cr, Fe and Co too low in energy beside many of their compounds, so one that has been made can seem unstable, most of all where that element is among its competing phases."], "caution": "The crystal's structure or ground state is in some doubt; see the notes after the results.", "structure": {"cell": {"a": 4.808, "b": 3.676, "c": 6.396}, "sites": [["Co", "2a", 0, 0, 0], ["Co", "2e", 0.25, 0, 0.3353], ["Ni", "2d", 0, 0.5, 0.5], ["Si", "2e", 0.25, 0, 0.6899], ["Si", "2f", 0.25, 0.5, 0.1282]], "relaxed_in": "r²SCAN", "starting_structure": "a calculated one from the Open Quantum Materials Database"}, "values": {"anisotropy_constant_MJ_per_m3": 0.072, "anisotropy_energy_meV_per_magnetic_atom": 0.025, "easy_axis": "b", "hard_axis": "c", "direction_is_clear_of_the_k_point_error": true, "spin_magnetisation_T": 0.08, "orbital_moments_μB": {"spins along b": {"Co2": 0.014, "Ni": 0.004}, "spins along a": {"Co2": 0.007, "Ni": -0.002}}}, "ground_state": {"method": "r²SCAN", "program": "dft", "energy_above_hull_meV_per_atom": 89, "magnetic_order": "ferromagnetic"}, "notes_on_the_results": {"notes": ["Spin–orbit coupling is added to the collinear state by second variation. In r²SCAN the spin moments within atomic spheres are Co1 0.07, Co2 0.31, Ni 0.05 μB.", "The easiest direction is b. Spins along a cost 0.0253 meV per magnetic atom more, and along c, the hardest, 0.0544. The barrier between the first two is K = 0.072 MJ/m³, to within about 0.011 from the k-points and how they are summed.", "In meV per magnetic atom, the energy along a less that along b is made of +0.0311 from spin–orbit coupling in second variation with smearing, −0.0058 from removing the smearing and +0.0000 from the dipolar fields between the atoms (without a sample's shape). Half the change in each element's spin–orbit energy is Co +0.0270, Ni +0.0038, Si −0.0001. That splits what two elements cause together equally between them, and would add up to the first part if second order were exact.", "Orbital moments are means over a site's atoms, projected on orthogonalised (Löwdin) atomic orbitals, in second variation, and positive where parallel to the atom's spin.", "The anisotropy field 2|K|/M would be 2.39 T and the hardness 3.98, but no field, magnetic hardness or energy product is given as a value where μ₀M is under 0.2 T.", "The dipolar part is summed over the spin density of the run without spin–orbit coupling. It leaves out each atom's field on itself, taking an atom to be all the points that lie nearest to it.", "In its projected form, r²SCAN sees the spin density only along the direction that is being tested, so a tilt of the spins away from that direction has no exchange field. Symmetry lets the spins cant when they lie along some of these directions. The projected form leaves out the energy of that canting, which can exceed the whole anisotropy, and reverse its sign.", "The finest k-mesh has 3,200 points. The directions' energies are summed on it by tetrahedra, which have no smearing but converge more slowly with the k-mesh. The density, the spin and orbital moments and the elements' shares have a Gaussian smearing of 0.1 eV. The PAW data and the cutoff, of 561 eV, are the defaults of the DFT code.", "The remaining notes are on the crystal's structure and ground state.", "DFT often gives a metal weak moments that the real one lacks, so this one's may not be real."]}, "run_times": {"this_property": ["r²SCAN single point (10 atoms, 400 k-points, spin-polarised): 44 s on 4 vCPUs (Intel Xeon).", "NumPy and SciPy, dipolar sum over the spin density: 6 s on 4 vCPUs (Intel Xeon).", "r²SCAN single point with force-theorem magnetic anisotropy, continued from the converged state (10 atoms, 400 k-points, 3,200-point k-mesh for the non-self-consistent bands, spin-polarised): 5.2 min on 4 vCPUs (Intel Xeon).", "Together these used 24 vCPU-minutes."]}}